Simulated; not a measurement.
{"formula": "LuPd", "space_group": "Pm-3m", "property": "relaxed structure and ground state", "method": {"name": "BLYP", "program": "dft", "in_general": "The crystal is relaxed with density functional theory in a plane-wave PAW code, using BLYP, a GGA functional, with spin. DFT starts from a learned potential's guess (PET-MAD or PET-OMat) where that lies near the starting structure, and from the starting structure too where the guess goes far. A few collinear magnetic orders are tried wherever a moment survives, and the relaxation keeps the starting symmetry unless such an order lowers it. All this is at 0 K, for perfectly ordered crystals, without zero-point energy, spin–orbit coupling, a Hubbard U or long-range dispersion forces."}, "structure": {"cell": {"a": 3.494}, "sites": [["Lu", "1a", 0, 0, 0], ["Pd", "1b", 0.5, 0.5, 0.5]], "relaxed_in": "BLYP", "starting_structure": "a measured one from the Crystallography Open Database", "before_relaxation": {"space_group": "Pm-3m", "cell": {"a": 3.422}, "sites": [["Lu", "1a", 0, 0, 0], ["Pd", "1b", 0.5, 0.5, 0.5]]}}, "values": {"volume_Å3_per_atom": 21.32, "density_g_per_cm3": 10.96, "formation_energy_eV_per_atom": -0.981, "band_gap_eV": 0.0, "magnetic_order": "none"}, "measured": ["Measured at an unlisted temperature: a = 3.422 Å (Walter and Wohlleben, Physical Review B 35, 3576, 1987; COD 1523057). The relaxed volume is 6.5% larger."], "notes_on_the_results": {"notes": ["Relaxed LuPd: space group Pm-3m, 2 atoms in the primitive cell, 21.32 Å³ per atom, 10.96 g/cm³", "Neighbours: Lu has 8 Pd at 3.03 Å and 6 Lu at 3.49 Å. Pd has 8 Lu at 3.03 Å and 6 Pd at 3.49 Å.", "Formation energy: −0.981 eV per atom, from hcp Lu (space group P6_3/mmc) and fcc Pd (space group Fm-3m, ferromagnetic in BLYP, unlike the real metal).", "Magnetism: no moments. No lower state came from starting with parallel spins.", "Band gap (BLYP): none, so it is a metal. The density of states at the Fermi level, averaged over about 0.1 eV, is 0.60 per eV per atom."]}, "run_times": {"this_calculation": ["BLYP single point, 4 runs (2 atoms): from 2 s (256 k-points, spin-polarised) to 3 s (1,372 k-points, spin-polarised, light settings) on 4 vCPUs (AMD EPYC), summing to 10 s.", "BLYP relaxation, 2 runs (2 atoms): 5 s (2,916 k-points, 5 steps) and 5 s (5,324 k-points, 4 steps) on 4 vCPUs (AMD EPYC).", "BLYP single point with band energies (2 atoms, 11×11×11 k-mesh, bands at 176 k-points): 3 s on 4 vCPUs (AMD EPYC).", "Together these used 92 vCPU-seconds."]}}